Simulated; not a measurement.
{"formula": "Fe", "space_group": "P6_3/mmc", "property": "relaxed structure and formation energy", "method": {"name": "r²SCAN", "program": "dft", "known_error": "On elements in our tests, it missed measured volumes by 1.5% on average."}, "notes": ["A learned potential took the relaxation's first steps, and DFT finished it. No distortion of lower symmetry was looked for, except any that an order of spins or orbitals brings, so the crystal may be unstable against one.", "The hull is built from a list of measured and predicted phases of these elements, in the same method. Most of those were relaxed by a learned potential and then loosely by DFT, which in a few left the potential's cell as it was.", "In our tests the cohesive energies of 22 transition metals missed by 0.4 eV per atom on average, and a compound carries its elements' errors in proportion.", "The states at the Fermi level are averaged over about 0.1 eV.", "r²SCAN can give a metal moments that are too large, or that the real one lacks, and can choose the wrong order."], "values": {"formation_energy_eV_per_atom": 0.168, "energy_above_hull_meV_per_atom": 168, "cohesive_energy_eV_per_atom": 4.5, "band_gap_eV": 0.0, "states_at_fermi_level_per_eV_per_atom": 1.04, "unenhanced_sommerfeld_coefficient_mJ_per_K2_per_mol_of_atoms": 2.44, "density_g_per_cm3": 7.62, "volume_Å3_per_atom": 12.17, "magnetic_order": "ferromagnetic", "kind_of_order_is_decided_in_this_method": true, "net_moment_μB_per_formula_unit": 2.77, "dimensions_of_bonding": 3, "is_polar": false, "nearest_neighbours_Å": {"Fe–Fe": 2.53}, "neighbours": {"Fe": "12 Fe (6 at 2.53 and 6 at 2.64 Å) [anticuboctahedron]"}}, "measured": ["Measured on Fe (Im-3m): Sommerfeld coefficient 4.98 mJ/(K²·mol of atoms) (low temperature, low-temperature heat capacity).", "Measured on Fe (α, Im-3m): Sommerfeld coefficient 5.02 mJ/(K²·mol of atoms) (low-temperature heat capacity).", "Measured on Fe (phase not stated): Sommerfeld coefficient 5 mJ/(K²·mol of atoms) (1 to 20 K).", "Measured on Fe (Im-3m): band gap 0 eV (a metal, no gap).", "Measured on Fe (phase not stated): band gap 0 eV (a metal, no gap).", "Measured on Fe (Im-3m): cohesive energy 4.2 eV per atom (sublimation energy).", "Measured on Fe (bcc, Im-3m): cohesive energy 418 kJ/mol.", "Measured on Fe (bcc, Im-3m): cohesive energy 4.2 eV per atom.", "Measured: density 8.28 g/cm³ (ϵ (hcp), 300 K, high-pressure phase, extrapolated to zero pressure).", "Measured on Fe (Im-3m): saturation moment per atom 2.22 μB (bulk).", "Measured on Fe (bcc, Im-3m): saturation moment per atom 2.2 μB.", "Measured on Fe (Im-3m): saturation moment per atom 2.22 μB (magnetization).", "Measured on Fe (Im-3m): volume 11.70 Å³/atom (8 K, diffraction).", "Measured on Fe (Im-3m): volume 11.64 Å³/atom (10 K, diffraction).", "Measured on Fe (Im-3m): volume 11.76 Å³/atom (298 K, diffraction)."], "structure": {"cell": {"a": 2.531, "c": 4.39}, "sites": [["Fe", "2c", "1/3", "2/3", 0.25]], "relaxed_in": "r²SCAN", "before_relaxation": {"source": "a calculated one from the Materials Project", "space_group": "P6_3/mmc", "cell": {"a": 2.434, "c": 3.842}, "sites": [["Fe", "2c", "1/3", "2/3", 0.25]]}}, "notes_on_the_results": {"notes": ["The formation energy is relative to ferromagnetic bcc Fe.", "Another structure of this formula, a measured one (COD 9006587) in space group Im-3m, lies 168 meV per atom below the crystal. That structure has a formation energy of 0.000 eV per atom and 11.8 Å³ per atom, and is listed with 1 atom in its primitive cell. On its own mesh of k-points, that structure's gap is zero in r²SCAN (a full calculation may find another magnetic order)."]}, "run_times": {"relaxation_and_ground_state": ["r²SCAN single point, 14 runs: from 2 s (2 atoms, 2,890 k-points, light settings) to 32 s (4 atoms, 1,500 k-points, spin-polarised, light settings) on 4 vCPUs, summing to 2.7 min.", "r²SCAN single point, 3 runs (8 atoms, spin-polarised): from 16 s (1,000 k-points, light settings) to 20 s (936 k-points) on 16 vCPUs, summing to 55 s.", "r²SCAN relaxation, 2 runs (2 atoms, spin-polarised): 56 s (4,800 k-points, 4 steps) and 60 s (5,200 k-points, 9 steps) on 4 vCPUs.", "r²SCAN relaxation, 4 runs (spin-polarised): from 27 s (4 atoms, 1,125 k-points, 7 steps) to 1.9 min (8 atoms, 360 k-points, 13 steps) on 16 vCPUs, summing to 4.0 min.", "r²SCAN single point with band energies (2 atoms, 10,140 k-points, bands at 578 k-points, spin-polarised): 32 s on 4 vCPUs (AMD EPYC).", "Together these used 99 vCPU-minutes."]}}